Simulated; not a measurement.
{"series": "CH3CH2I* → C2H5* + I*, on the clean faces of conductors", "what_changes": "the face", "about": "These values are gathered from the members' own records, and the series may have further members that aren't given here. A pair of members is compared in the methods that have both. The methods disagree on it if two put it in opposite orders, each by more than any stated margin, and it's otherwise too close to tell if one is within that margin. Signs are counted likewise. A percentage is null where the mean size is within the margin. Agreement between methods doesn't show that they're right.", "quantities": [{"quantity": "the reaction's energy, in eV", "methods_and_checks": ["Plane-wave PAW DFT. rev-vdW-DF2 made the structures and vibrations, from starts that learned potentials proposed, and r²SCAN+rVV10, optB88-vdW and RPBE are single points on those structures. optB88-vdW is close kin to rev-vdW-DF2, so their agreement shows little, and RPBE has no dispersion, so it binds large fragments too weakly. A star marks what is adsorbed. Each fragment is alone in its cell on a clean face, where a film that grows is crowded and rough. Energies are electronic, with no zero-point energy unless they say so. Against 9 binding energies of H, O and small molecules on Ru, Rh and Ir, derived from measurements, the mean absolute error was 0.33 eV (29% of the mean size) in rev-vdW-DF2, 0.49 (43%) in r²SCAN+rVV10, 0.33 (29%) in optB88-vdW and 0.29 (25%) in RPBE. In rev-vdW-DF2, all of them were too strong. RPBE's error is mostly that of NH₃ and two alkanes, which it binds too weakly or not at all. In rev-vdW-DF2, 7 differences between them of over 0.2 eV (0.61 on average) were 25% off, and 100% had the right sign. So rev-vdW-DF2 missed our pass mark (0.2 eV and 25%, with differences under 50% off and 85% right in sign). Trends between faces are barely tested. No measured case had a halogen, a precursor or a large ligand, or was on Mo or a compound."], "members": [{"member": "Co(0001)", "rev-vdW-DF2": -1.29, "r²SCAN+rVV10": -1.6, "optB88-vdW": -1.16, "RPBE": -0.87}, {"member": "Cu(111)", "rev-vdW-DF2": -0.65, "r²SCAN+rVV10": -0.97, "optB88-vdW": -0.62, "RPBE": -0.43}, {"member": "Ir(111)", "rev-vdW-DF2": -1.28, "r²SCAN+rVV10": -1.45, "optB88-vdW": -1.26, "RPBE": -1.07}, {"member": "Mo(110)", "rev-vdW-DF2": -2.07, "r²SCAN+rVV10": -2.31, "optB88-vdW": -1.96, "RPBE": -1.69}, {"member": "Ni(111)", "rev-vdW-DF2": -1.13, "r²SCAN+rVV10": -1.47, "optB88-vdW": -1.04, "RPBE": -0.8}, {"member": "Pt(111)", "rev-vdW-DF2": -1.19, "r²SCAN+rVV10": -1.41, "optB88-vdW": -1.17, "RPBE": -1.0}, {"member": "Rh(111)", "rev-vdW-DF2": -1.21, "r²SCAN+rVV10": -1.4, "optB88-vdW": -1.21, "RPBE": -1.01}, {"member": "Ru(0001)", "rev-vdW-DF2": -1.63, "r²SCAN+rVV10": -1.84, "optB88-vdW": -1.51, "RPBE": -1.32}], "agreement": {"margin": 0.05, "all methods but RPBE": {"on_each_member's_sign": {"agree": 8, "disagree": 0}, "on_each_pair's_order": {"agree": 19, "disagree": 3, "too_close_to_tell": 6}}, "all methods": {"on_each_member's_sign": {"agree": 8, "disagree": 0}, "on_each_pair's_order": {"agree": 19, "disagree": 5, "too_close_to_tell": 4}}, "r²SCAN+rVV10 against rev-vdW-DF2": {"on_each_member's_sign": {"agree": 8, "disagree": 0}, "on_each_pair's_order": {"agree": 21, "disagree": 2, "too_close_to_tell": 5}, "mean_difference": -0.25, "mean_absolute_difference_as_percent_of_the_mean_size": 19.1, "mean_absolute_difference_in_changes_between_members_as_percent_of_their_mean_size": 16.9}, "optB88-vdW against rev-vdW-DF2": {"on_each_member's_sign": {"agree": 8, "disagree": 0}, "on_each_pair's_order": {"agree": 23, "disagree": 0, "too_close_to_tell": 5}, "mean_difference": 0.065, "mean_absolute_difference_as_percent_of_the_mean_size": 5.0, "mean_absolute_difference_in_changes_between_members_as_percent_of_their_mean_size": 13.6}, "RPBE against rev-vdW-DF2": {"on_each_member's_sign": {"agree": 8, "disagree": 0}, "on_each_pair's_order": {"agree": 24, "disagree": 2, "too_close_to_tell": 2}, "mean_difference": 0.282, "mean_absolute_difference_as_percent_of_the_mean_size": 21.6, "mean_absolute_difference_in_changes_between_members_as_percent_of_their_mean_size": 23.1}}}, {"quantity": "the barrier, as the rise from the reactants to the highest of them, the top and the products, in eV", "methods_and_checks": ["Plane-wave PAW DFT. rev-vdW-DF2 made the structures and vibrations, from starts that learned potentials proposed, and r²SCAN+rVV10, optB88-vdW and RPBE are single points on those structures. optB88-vdW is close kin to rev-vdW-DF2, so their agreement shows little, and RPBE has no dispersion, so it binds large fragments too weakly. A star marks what is adsorbed. Each fragment is alone in its cell on a clean face, where a film that grows is crowded and rough. Energies are electronic, with no zero-point energy unless they say so. Against 15 barriers of small molecules on Ru, Rh, Ir and NiAl, derived from measurements (three are those of functionals that match molecular beams, one of them RPBE), the mean absolute error was 0.41 eV (46% of the mean size) in rev-vdW-DF2, 0.50 (55%) in r²SCAN+rVV10, 0.35 (39%) in optB88-vdW and 0.16 (18%) in RPBE. On average rev-vdW-DF2 put the 7 from the gas 0.56 eV (77%) too low, the 5 splittings on the surface 0.29 eV (31%) too low and the 3 recombinations 0.28 eV (22%) too high. In rev-vdW-DF2, 29 differences between them of over 0.2 eV (0.87 on average) were 58% off, and 86% had the right sign. So rev-vdW-DF2 missed our pass mark (0.2 eV and 25%, with differences under 50% off and 85% right in sign). RPBE met it. Trends between faces are barely tested. No measured case had a halogen, a precursor or a large ligand, or was on Mo or a silicide."], "members": [{"member": "Co(0001)", "rev-vdW-DF2": 0.26, "r²SCAN+rVV10": 0.18, "optB88-vdW": 0.25, "RPBE": 0.3}, {"member": "Cu(111)", "note": "The top has a force of 0.90 eV/Å in the run that gave its energy.", "r²SCAN+rVV10": 0.17, "optB88-vdW": 0.43}, {"member": "Ir(111)", "note": "Further bonds part past its top.", "rev-vdW-DF2": 0.21, "r²SCAN+rVV10": 0.22, "optB88-vdW": 0.23, "RPBE": 0.28}, {"member": "Mo(110)", "rev-vdW-DF2": 0.25, "r²SCAN+rVV10": 0.24, "optB88-vdW": 0.26, "RPBE": 0.31}, {"member": "Ni(111)", "note": "On the lowest proposed path DFT couldn't converge this step's saddle, so the barrier is only an estimate, which may be too high or too low.", "r²SCAN+rVV10": 0.41, "optB88-vdW": 0.54, "RPBE": 0.75}, {"member": "Pt(111)", "note": "Further bonds part past its top.", "rev-vdW-DF2": 0.26, "r²SCAN+rVV10": 0.25, "optB88-vdW": 0.29, "RPBE": 0.34}, {"member": "Rh(111)", "rev-vdW-DF2": 0.39, "r²SCAN+rVV10": 0.39, "optB88-vdW": 0.4, "RPBE": 0.54}, {"member": "Ru(0001)", "note": "Further bonds part past its top.", "rev-vdW-DF2": 0.1, "r²SCAN+rVV10": 0.13, "optB88-vdW": 0.11, "RPBE": 0.16}]}]}